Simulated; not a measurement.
{"formula": "Ca3GeCl8", "space_group": "R-3m", "property": "refractive index and optical absorption", "method": {"name": "r²SCAN+rVV10 by independent particles, moved to HSE06's gap, without excitons, local fields, phonons or spin–orbit coupling", "program": "dft", "known_error": "In our tests on 54 crystals with direct gaps over 1.2 eV, it missed the refractive index measured below the gap by 3% on average, while Abbe numbers were about a quarter too high, and absorption near the edge was often only half the measured."}, "notes": ["Local fields would lower the index and the absorption most for light polarised perpendicular to its layers. In our tests on four layered semiconductors, that index less the one within the layers was 0.2 to 0.6 too high, so a large birefringence may be half the real one, and a small one many times too small or of the wrong sign.", "The onsets rest on HSE06's gap, which is too narrow in such halides, and leave out excitons, which lower a real edge and so take back part of that error. In our tests on five, that gap lay from 1.5 eV under the measured edge of absorption to 0.3 above it.", "Coordinates of k are in the reciprocal axes of the conventional cell.", "The remaining notes are on the crystal's structure and ground state.", "The gap of a halide in r²SCAN+rVV10 is typically 25 to 35% too narrow, by our tests."], "structure": {"cell": {"a": 8.103, "c": 16.988}, "sites": [["Ca", "9d", 0.5, 0, 0.5], ["Ge", "3b", 0, 0, 0.5], ["Cl", "6c", 0, 0, 0.2485], ["Cl", "18h", 0.1637, 0.8363, 0.5823]], "relaxed_in": "r²SCAN+rVV10", "starting_structure": "a calculated one from the Alexandria database"}, "values": {"refractive_index_at_long_wavelengths": 1.82, "electronic_permittivity": 3.3, "refractive_index_at_589_nm": 1.86, "refractive_index_at_589_nm_by_polarisation": {"across c": 1.88, "along c": 1.81}, "birefringence_at_long_wavelengths": 0.07, "birefringence_at_589_nm": 0.076, "abbe_number": 27, "onset_of_direct_absorption_at_1_per_μm_eV": 4.92, "onset_above_band_gap_eV": 0.27, "onset_of_direct_absorption_at_10_per_μm_eV": 4.98, "direct_absorption_at_589_nm_per_μm": 0, "efficiency_of_an_ideal_solar_cell_0.5_μm_thick_by_direct_absorption_percent": 0.0}, "ground_state": {"method": "r²SCAN+rVV10", "program": "dft", "energy_above_hull_meV_per_atom": 43, "magnetic_order": "none"}, "notes_on_the_results": {"notes": ["Every transition is moved up by 0.70 eV, which makes the least direct gap 4.92 eV, as in HSE06. The band gap in HSE06 is 4.65 eV, and without phonons nothing is absorbed between the two.", "The transition across r²SCAN+rVV10's least direct gap, at the zone-boundary point k = (0, 0, 1.5), is allowed: its Kane energy 2|p|²/m is 1.38 eV, as a mean over polarisations (0.00 across c and 4.1 along c).", "The polarisations' onsets lie close together: their spread, from where one reaches 1 per μm to where all do, is 0.04 eV.", "Up to 12 eV, the mean ε₂, smoothed by 0.1 eV, has 5 peaks, of which the lowest in energy and the most prominent are 2.4 at 5.1 eV, 3.3 at 5.6 eV, 4.0 at 7.8 eV and 4.4 at 9.9 eV."]}, "run_times": {"this_property": ["HSE06 single point with band energies (12 atoms, 3×3×3 k-mesh, bands at 5 k-points): 12 s on 16 vCPUs (AMD EPYC).", "r²SCAN+rVV10 single point with independent-particle optics (12 atoms, 4×4×4 k-mesh, 123 bands, k·p interpolation between the k-points): 98 s on 4 vCPUs (Intel Xeon).", "r²SCAN+rVV10 single point with independent-particle optics (12 atoms, 4×4×4 k-mesh, 1 k-point for the optics, 44 empty bands): 32 s on 4 vCPUs (Intel Xeon).", "Together these used 12 vCPU-minutes."]}}